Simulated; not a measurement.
{"formula": "K3RuCl6", "space_group": "P2_1/c", "property": "magnetic ground state among collinear orders", "method": {"name": "r²SCAN+rVV10", "program": "dft", "known_error": "On insulators without a U in our tests, it told rightly whether a magnet has a net moment or is an antiferromagnet in 124 of 135, missed measured ordered moments by 0.4 μB on average, and gave an order to 9 of 22 that really have none. Its competing phases and elements may have used any of our builds. Put on one zero, their energies agreed within 0.13 meV per atom in nine of ten, but about one magnetic run in fifty ended in another state."}, "notes": ["The moments are spins alone, and a site's is that within a sphere whose radius is about 0.4 of its atom's shortest bond. That holds only a third to three quarters of a 4d or 5d ion's spin.", "Without a U, the gap in r²SCAN+rVV10 of a compound with moments on an open d shell can be several times too narrow."], "caution": "Some of these results are doubtful; see the notes after them.", "structure": {"cell": {"a": 6.931, "b": 7.565, "c": 12.336, "beta": 123.46}, "sites": [["K", "2a", 0, 0, 0], ["K", "4e", 0.2884, 0.0865, 0.7565], ["Ru", "2d", 0.5, 0, 0.5], ["Cl", "4e", 0.1807, 0.0237, 0.2814], ["Cl", "4e", 0.2657, 0.6612, 0.0514], ["Cl", "4e", 0.4009, 0.2262, 0.0528]], "relaxed_in": "r²SCAN+rVV10", "starting_structure": "a calculated one from the Alexandria database"}, "values": {"magnetic_order": "ferromagnetic", "kind_of_order_is_decided_in_this_method": false, "net_moment_μB_per_formula_unit": 1.0, "magnetisation_T": 0.043, "site_moments_μB": {"Ru": 0.75}, "list_of_orders": [{"order": "spins opposed in all of the Ru–Ru pairs at 6.93 Å and none at 7.24 Å", "energy_meV_per_magnetic_atom": -0.2}, {"order": "spins opposed in all of the Ru–Ru pairs at 6.93 Å and half at 7.24 Å", "energy_meV_per_magnetic_atom": -0.1}, {"order": "spins opposed in all of the Ru–Ru pairs at 6.93 Å and all at 7.24 Å", "energy_meV_per_magnetic_atom": -0.1}, {"order": "parallel spins", "energy_meV_per_magnetic_atom": 0}]}, "ground_state": {"method": "r²SCAN+rVV10", "program": "dft", "energy_above_hull_meV_per_atom": 23}, "notes_on_the_results": {"notes": ["By their coarse meshes of k-points, the list's energies can be several meV off.", "The lowest orders that were compared lie within 1 meV per magnetic atom of each other, so in this method the crystal would order only below about 10 K, if at all, unless other pairs of spins couple more strongly.", "The magnetic order is undecided, since the lowest states are too close to rank with confidence. One of them has opposed spins and no net moment, and the values are for another.", "No state is clearly lower than this one, of those found from seven collinear starts. The list's distances and energies, per Ru, are from rougher runs with fewer k-points, on the structure relaxed from parallel spins. With the full k-points, and relaxed only where that promised a gain, the best other state lies 0.2 meV per Ru lower. That is so slight that parallel spins are shown by convention. The gap depends on the order: in r²SCAN+rVV10 and on the same k-points, another state, with opposed spins and no net moment, has a gap that is 0.07 eV wider. The list leaves out further states, from +0.2 up.", "The ground state leaves out spin–orbit coupling, which is strong on Ru, and can change or remove the moments, and with them the order and any gap."]}}